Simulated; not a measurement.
{"formula": "Rb4HI2Cl", "space_group": "P2/m", "property": "band gap", "method": {"name": "HSE06, without phonons or spin–orbit coupling, but for the values that name the coupling", "program": "dft"}, "notes": ["The change that spin–orbit coupling makes to the gap is from HSE06 made self-consistent with it.", "Coordinates of k are in the reciprocal axes of the conventional cell."], "values": {"band_gap_eV": 4.6, "gap_type": "indirect", "valence_top_at": "zone-boundary point k = (0.5, 0.5, 0)", "conduction_bottom_at": "zone-boundary point k = (0.5, 0, 0)", "least_direct_gap_eV": 4.73, "least_direct_gap_at": "zone-boundary point k = (0.5, 0, 0)", "band_gap_with_spin_orbit_eV": 4.59, "least_direct_gap_with_spin_orbit_eV": 4.71}, "structure": {"cell": {"a": 8.318, "b": 4.807, "c": 8.414, "beta": 109.16}, "sites": [["Rb", "2m", 0.2536, 0, 0.7866], ["Rb", "2n", 0.2303, 0.5, 0.2107], ["H", "1a", 0, 0, 0], ["I", "1f", 0, 0.5, 0.5], ["I", "1g", 0.5, 0, 0.5], ["Cl", "1e", 0.5, 0.5, 0]], "relaxed_in": "r²SCAN+rVV10", "starting_structure": "a calculated one from the Alexandria database"}, "ground_state": {"method": "r²SCAN+rVV10", "program": "dft", "energy_above_hull_meV_per_atom": 34, "band_gap_eV": 3.96, "band_gap_with_spin_orbit_eV": 3.96, "magnetic_order": "none"}, "notes_on_the_results": {"on_the_method": {"known_error": "In our tests on ten ionic halides to which it gave 4 to 6 eV, HSE06 was 1.1 to 2.6 eV narrower than the measured band gap."}}, "run_times": {"this_property": ["HSE06 single point with band energies, 2 runs (8 atoms): 10 s (16 k-points, bands at 3 k-points) and 12 s (12 k-points, bands at 2 k-points) on 16 vCPUs (Intel Xeon).", "HSE06+SOC single point with band energies (8 atoms, 12 k-points, bands at 2 k-points): 68 s on 16 vCPUs (Intel Xeon).", "Together these used 24 vCPU-minutes."]}}